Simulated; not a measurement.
{"formula": "EuF2", "space_group": "Fm-3m", "property": "the elastic constants, and the bulk, shear and Young's moduli", "method": {"name": "small strains, starting from the crystal as relaxed in PBEsol", "program": "our DFT code", "run_in": "PBEsol", "as_run": ["Our DFT code strained the relaxed crystal, in PBEsol."], "in_general": "The cell is strained slightly along each independent direction, its atoms are relaxed, and the elastic constants are read from the stresses, in the ground state's own method and magnetic order. The moduli are Hill's means for a dense polycrystal at 0 K. They say how a perfect crystal gives at first, and nothing of when it yields or breaks. Our DFT code, VASP or ABINIT gives the forces and stresses, and our own scripts fit the constants to them. Outside our DFT code they also relax the atoms, and they correct VASP's stress for its cutoff.", "caveats": ["The ground state's runs didn't search the filling of the open d or f shell, so a state of lower energy, perhaps with a gap, may have been missed."]}, "notes": ["Our DFT code strained the relaxed crystal, in PBEsol."], "values": {"bulk_modulus_in_GPa": 76, "shear_modulus_in_GPa": 31, "Young's_modulus_in_GPa": 83}, "structure": {"cell": {"a": 5.761}, "sites": [["Eu", "4a", 0, 0, 0], ["F", "8c", 0.25, 0.25, 0.25]], "relaxed_in": "PBEsol", "starting_structure": "a measured one from the Crystallography Open Database"}, "notes_on_the_results": {"notes": ["Elastic constants in GPa (atoms relaxed under strains of about 2%): C₁₁ = 121, C₁₂ = 53.2, C₄₄ = 30.0.", "A polycrystal, by Hill's mean: bulk modulus 75.7 GPa, shear modulus 31.4 GPa, Young's modulus 82.8 GPa, Poisson's ratio 0.32."]}, "run_times": {"this_calculation": ["Our DFT code, PBEsol relaxation in a fixed cell for the elastic constants, 2 runs (3 atoms, 18×18×18 k-mesh, spin-polarised, 3 steps): 29 to 57 s each on 16 vCPUs (Intel Xeon).", "Our DFT code, PBEsol relaxation in a fixed cell for the elastic constants (3 atoms, 18×18×18 k-mesh, spin-polarised, 1 step): 9 s on 4 vCPUs (Intel Xeon).", "Together these used 24 vCPU-minutes."]}}